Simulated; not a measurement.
{"series": "Ions by the loss of NMe2 from MoClₙ(NMe2), in the gas", "what_changes": "the number of Cl ligands, n", "about": "These values are gathered from the members' own records, and the series may have further members that aren't given here. A pair of members is compared in the methods that have both. The methods disagree on it if two put it in opposite orders, each by more than any stated margin, and it's otherwise too close to tell if one is within that margin. Signs are counted likewise. A percentage is null where the mean size is within the margin. Agreement between methods doesn't show that they're right.", "quantities": [{"quantity": "the threshold at 0 K of dissociative attachment, with the electron on what is lost, in eV", "methods_and_checks": ["A threshold is the least energy that an electron has to bring for the parts at rest, with no barrier or resonance calculated, and a negative one means that the step gives out energy. Single points in PySCF, in a triple-zeta basis with diffuse functions (quadruple zeta for CCSD(T)), on ωB97X-D3(BJ) structures, with a shared spin–orbit shift and, unless the value is vertical, zero-point energy. A member may never have been made. Each ion has the lowest form that any start reached. Other isomers weren't searched for, and may lie lower. Thresholds of attachment aren't checked against measurements."], "members": [{"member": "e⁻ + Mo(NMe2) → Mo + NMe2⁻", "ωB97M-V": 1.71, "PBE0-D3(BJ)": 1.71, "r²SCAN-D4": 1.66, "B2GP-PLYP-D3(BJ)": 1.87, "CCSD(T)": 1.73}, {"member": "e⁻ + MoCl(NMe2) → MoCl + NMe2⁻", "ωB97M-V": 2.46, "PBE0-D3(BJ)": 2.52, "r²SCAN-D4": 2.5, "B2GP-PLYP-D3(BJ)": 2.68, "CCSD(T)": 2.65}, {"member": "e⁻ + MoCl2(NMe2) → MoCl2 + NMe2⁻", "ωB97M-V": 2.85, "PBE0-D3(BJ)": 2.93, "r²SCAN-D4": 2.88, "B2GP-PLYP-D3(BJ)": 3.09, "CCSD(T)": 3.0}, {"member": "e⁻ + MoCl3(NMe2) → MoCl3 + NMe2⁻", "ωB97M-V": 2.3, "PBE0-D3(BJ)": 2.4, "r²SCAN-D4": 2.46, "B2GP-PLYP-D3(BJ)": 2.62, "CCSD(T)": 2.47}, {"member": "e⁻ + MoCl4(NMe2) → MoCl4 + NMe2⁻", "note": "In the reference determinant of B2GP-PLYP-D3(BJ), MoCl4(NMe2) is a mixture of spins (⟨S²⟩ is 1.00, against 0.75 for a pure doublet), which makes B2GP-PLYP-D3(BJ) less sure.", "ωB97M-V": 1.17, "PBE0-D3(BJ)": 1.32, "r²SCAN-D4": 1.39, "B2GP-PLYP-D3(BJ)": 1.42}], "agreement": {"margin": 0.05, "all methods": {"on_each_member's_sign": {"agree": 5, "disagree": 0}, "on_each_pair's_order": {"agree": 9, "disagree": 0, "too_close_to_tell": 1}}, "PBE0-D3(BJ) against ωB97M-V": {"on_each_member's_sign": {"agree": 5, "disagree": 0}, "on_each_pair's_order": {"agree": 10, "disagree": 0}, "mean_difference": 0.078, "mean_absolute_difference_as_percent_of_the_mean_size": 3.7, "mean_absolute_difference_in_changes_between_members_as_percent_of_their_mean_size": 8.3}, "r²SCAN-D4 against ωB97M-V": {"on_each_member's_sign": {"agree": 5, "disagree": 0}, "on_each_pair's_order": {"agree": 9, "disagree": 0, "too_close_to_tell": 1}, "mean_difference": 0.08, "mean_absolute_difference_as_percent_of_the_mean_size": 4.8, "mean_absolute_difference_in_changes_between_members_as_percent_of_their_mean_size": 16.3}, "B2GP-PLYP-D3(BJ) against ωB97M-V": {"on_each_member's_sign": {"agree": 5, "disagree": 0}, "on_each_pair's_order": {"agree": 10, "disagree": 0}, "mean_difference": 0.238, "mean_absolute_difference_as_percent_of_the_mean_size": 11.3, "mean_absolute_difference_in_changes_between_members_as_percent_of_their_mean_size": 8.5}, "CCSD(T) against ωB97M-V": {"on_each_member's_sign": {"agree": 4, "disagree": 0}, "on_each_pair's_order": {"agree": 6, "disagree": 0}, "mean_difference": 0.133, "mean_absolute_difference_as_percent_of_the_mean_size": 5.7, "mean_absolute_difference_in_changes_between_members_as_percent_of_their_mean_size": 14.8}}}, {"quantity": "the threshold at 0 K of dissociative ionisation, in eV", "methods_and_checks": ["A threshold is the least energy that an electron has to bring for the parts at rest, with no barrier or resonance calculated, and a negative one means that the step gives out energy. Single points in PySCF, in a triple-zeta basis with diffuse functions (quadruple zeta for CCSD(T)), on ωB97X-D3(BJ) structures, with a shared spin–orbit shift and, unless the value is vertical, zero-point energy. A member may never have been made. Each ion has the lowest form that any start reached. Other isomers weren't searched for, and may lie lower. The check that follows covers only the members that are marked as within it. On 16 measured thresholds of dissociative ionisation (of halomethanes, three hydrides and three carbonyls), ωB97M-V is off by a mean of 0.25 eV (2.1%), which passes the limit of 3% that was set beforehand, as do its trends."], "members": [{"member": "e⁻ + Mo(NMe2) → Mo⁺ + NMe2 + 2 e⁻", "ωB97M-V": 9.09, "PBE0-D3(BJ)": 9.31, "r²SCAN-D4": 9.54, "B2GP-PLYP-D3(BJ)": 9.3, "CCSD(T)": 9.32}, {"member": "e⁻ + MoCl(NMe2) → MoCl⁺ + NMe2 + 2 e⁻", "note": "ωB97M-V is 0.38 eV from CCSD(T) for this value, so the main value is unsure.", "ωB97M-V": 10.92, "PBE0-D3(BJ)": 11.06, "r²SCAN-D4": 11.21, "B2GP-PLYP-D3(BJ)": 11.18, "CCSD(T)": 11.3}, {"member": "e⁻ + MoCl2(NMe2) → MoCl2⁺ + NMe2 + 2 e⁻", "ωB97M-V": 12.01, "PBE0-D3(BJ)": 11.96, "r²SCAN-D4": 11.81, "B2GP-PLYP-D3(BJ)": 12.11, "CCSD(T)": 12.14}, {"member": "e⁻ + MoCl3(NMe2) → MoCl3⁺ + NMe2 + 2 e⁻", "ωB97M-V": 11.87, "PBE0-D3(BJ)": 11.78, "r²SCAN-D4": 11.63, "B2GP-PLYP-D3(BJ)": 11.94, "CCSD(T)": 11.96}, {"member": "e⁻ + MoCl4(NMe2) → MoCl4⁺ + NMe2 + 2 e⁻", "note": "In the reference determinant of B2GP-PLYP-D3(BJ), MoCl4(NMe2) is a mixture of spins (⟨S²⟩ is 1.00, against 0.75 for a pure doublet), which makes B2GP-PLYP-D3(BJ) less sure.", "ωB97M-V": 10.61, "PBE0-D3(BJ)": 10.52, "r²SCAN-D4": 10.4, "B2GP-PLYP-D3(BJ)": 10.49}], "agreement": {"margin": 0.05, "all methods": {"on_each_member's_sign": {"agree": 5, "disagree": 0}, "on_each_pair's_order": {"agree": 10, "disagree": 0}}, "PBE0-D3(BJ) against ωB97M-V": {"on_each_member's_sign": {"agree": 5, "disagree": 0}, "on_each_pair's_order": {"agree": 10, "disagree": 0}, "mean_difference": 0.026, "mean_absolute_difference_as_percent_of_the_mean_size": 1.1, "mean_absolute_difference_in_changes_between_members_as_percent_of_their_mean_size": 12.0}, "r²SCAN-D4 against ωB97M-V": {"on_each_member's_sign": {"agree": 5, "disagree": 0}, "on_each_pair's_order": {"agree": 10, "disagree": 0}, "mean_difference": 0.018, "mean_absolute_difference_as_percent_of_the_mean_size": 2.6, "mean_absolute_difference_in_changes_between_members_as_percent_of_their_mean_size": 26.5}, "B2GP-PLYP-D3(BJ) against ωB97M-V": {"on_each_member's_sign": {"agree": 5, "disagree": 0}, "on_each_pair's_order": {"agree": 10, "disagree": 0}, "mean_difference": 0.104, "mean_absolute_difference_as_percent_of_the_mean_size": 1.4, "mean_absolute_difference_in_changes_between_members_as_percent_of_their_mean_size": 12.7}, "CCSD(T) against ωB97M-V": {"on_each_member's_sign": {"agree": 4, "disagree": 0}, "on_each_pair's_order": {"agree": 6, "disagree": 0}, "mean_difference": 0.208, "mean_absolute_difference_as_percent_of_the_mean_size": 1.9, "mean_absolute_difference_in_changes_between_members_as_percent_of_their_mean_size": 10.0}}}, {"quantity": "the threshold at 0 K of dissociative attachment, with the electron on what remains, in eV", "methods_and_checks": ["A threshold is the least energy that an electron has to bring for the parts at rest, with no barrier or resonance calculated, and a negative one means that the step gives out energy. Single points in PySCF, in a triple-zeta basis with diffuse functions (quadruple zeta for CCSD(T)), on ωB97X-D3(BJ) structures, with a shared spin–orbit shift and, unless the value is vertical, zero-point energy. A member may never have been made. Each ion has the lowest form that any start reached. Other isomers weren't searched for, and may lie lower. Thresholds of attachment aren't checked against measurements."], "members": [{"member": "e⁻ + Mo(NMe2) → Mo⁻ + NMe2", "ωB97M-V": 1.56, "PBE0-D3(BJ)": 1.76, "r²SCAN-D4": 1.74, "B2GP-PLYP-D3(BJ)": 1.76, "CCSD(T)": 1.54}, {"member": "e⁻ + MoCl(NMe2) → MoCl⁻ + NMe2", "note": "The quintet of MoCl⁻ lies too close to its septet to be sure of its spin.", "ωB97M-V": 1.8, "PBE0-D3(BJ)": 1.78, "r²SCAN-D4": 1.73, "B2GP-PLYP-D3(BJ)": 2.07, "CCSD(T)": 1.93}, {"member": "e⁻ + MoCl2(NMe2) → MoCl2⁻ + NMe2", "ωB97M-V": 0.96, "PBE0-D3(BJ)": 0.94, "r²SCAN-D4": 0.95, "B2GP-PLYP-D3(BJ)": 1.19, "CCSD(T)": 1.07}, {"member": "e⁻ + MoCl3(NMe2) → MoCl3⁻ + NMe2", "note": "CCSD(T) is unsure, since its triples move it by 0.62 eV for this value.", "ωB97M-V": 0.25, "PBE0-D3(BJ)": 0.41, "r²SCAN-D4": 0.55, "B2GP-PLYP-D3(BJ)": 0.68, "CCSD(T)": 0.49}, {"member": "e⁻ + MoCl4(NMe2) → MoCl4⁻ + NMe2", "note": "ωB97M-V lies 0.31 eV outside the other functionals' range for this value, so the main value is unsure. In smaller compounds of transition metals where it did so, CCSD(T) usually lay towards the others. In the reference determinant of B2GP-PLYP-D3(BJ), MoCl4(NMe2) is a mixture of spins (⟨S²⟩ is 1.00, against 0.75 for a pure doublet), which makes B2GP-PLYP-D3(BJ) less sure.", "ωB97M-V": -1.29, "PBE0-D3(BJ)": -0.98, "r²SCAN-D4": -0.72, "B2GP-PLYP-D3(BJ)": -0.79}], "agreement": {"margin": 0.05, "all methods": {"on_each_member's_sign": {"agree": 5, "disagree": 0}, "on_each_pair's_order": {"agree": 9, "disagree": 0, "too_close_to_tell": 1}}, "PBE0-D3(BJ) against ωB97M-V": {"on_each_member's_sign": {"agree": 5, "disagree": 0}, "on_each_pair's_order": {"agree": 9, "disagree": 0, "too_close_to_tell": 1}, "mean_difference": 0.126, "mean_absolute_difference_as_percent_of_the_mean_size": 12.1, "mean_absolute_difference_in_changes_between_members_as_percent_of_their_mean_size": 11.7}, "r²SCAN-D4 against ωB97M-V": {"on_each_member's_sign": {"agree": 5, "disagree": 0}, "on_each_pair's_order": {"agree": 9, "disagree": 0, "too_close_to_tell": 1}, "mean_difference": 0.194, "mean_absolute_difference_as_percent_of_the_mean_size": 19.3, "mean_absolute_difference_in_changes_between_members_as_percent_of_their_mean_size": 21.2}, "B2GP-PLYP-D3(BJ) against ωB97M-V": {"on_each_member's_sign": {"agree": 5, "disagree": 0}, "on_each_pair's_order": {"agree": 10, "disagree": 0}, "mean_difference": 0.326, "mean_absolute_difference_as_percent_of_the_mean_size": 27.8, "mean_absolute_difference_in_changes_between_members_as_percent_of_their_mean_size": 10.7}, "CCSD(T) against ωB97M-V": {"on_each_member's_sign": {"agree": 4, "disagree": 0}, "on_each_pair's_order": {"agree": 6, "disagree": 0}, "mean_difference": 0.115, "mean_absolute_difference_as_percent_of_the_mean_size": 10.9, "mean_absolute_difference_in_changes_between_members_as_percent_of_their_mean_size": 15.2}}}]}